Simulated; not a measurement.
{"formula": "Na2Mg2NiH6", "space_group": "Pnma", "property": "surface energy and band edges", "of": {"face": "(1 1 0)", "termination": "NaH, with NaMg2H2 at 0.32 Å beneath it as cut"}, "method": {"name": "r²SCAN on a slab, with HSE06 for the band edges that are marked so", "program": "dft", "known_error": "In our tests on ten faces, ionisation energies were on average 0.4 eV off in HSE06 and 0.8 in r²SCAN, and up to 1.1 and 1.7 too low (MgO), and seven faces' affinities 0.3 and 0.4 eV off on average, and up to 0.9 and 1.2; the surface energy is untested."}, "notes": ["The band edges are the crystal's own, and leave out the face's states in the gap.", "The slab is bare and stoichiometric. A learned potential (PET-OMat) chose its cut and starting positions, from which r²SCAN relaxed it, with its middle held. A reconstruction may have been missed.", "The remaining notes are on the crystal's structure and ground state.", "The gap in r²SCAN is typically 20 to 30% too narrow, by our tests."], "caution": "Some of these results are doubtful; see the notes after them.", "values": {"surface_energy_J_per_m2": 0.61, "ionisation_energy_eV": 3.06, "electron_affinity_eV": 1.09, "ionisation_energy_hse06_eV": 3.46, "electron_affinity_hse06_eV": 0.86, "gap_at_face_eV": 1.7, "empty_surface_states_below_conduction_bottom_eV": 0.26, "tensile_surface_stress_averaged_over_directions_N_per_m": 0.2, "outer_atoms_move_out_from_slab_middle_A": {"H": 0.1, "Na": 0.05}}, "structure": {"cell": {"a": 11.311, "b": 8.36, "c": 5.345}, "sites": [["Na", "4c", 0.1063, 0.25, 0.0447], ["Na", "4c", 0.3287, 0.25, 0.5648], ["Mg", "8d", 0.1272, 0.5077, 0.5635], ["Ni", "4c", 0.4998, 0.25, 0.9443], ["H", "4c", 0.132, 0.25, 0.4731], ["H", "4c", 0.4088, 0.25, 0.1653], ["H", "8d", 0.0217, 0.6035, 0.2664], ["H", "8d", 0.2234, 0.4843, 0.8711]], "relaxed_in": "r²SCAN", "starting_structure": "a measured one from the Crystallography Open Database", "slab": {"atoms": 132, "thickness_A": 20.2, "surface_cell": {"a": 5.35, "b": 14.06, "gamma": 90.0}}}, "ground_state": {"method": "r²SCAN", "program": "dft", "energy_above_hull_meV_per_atom": 0, "magnetic_order": "none"}, "notes_on_the_results": {"notes": ["The lowest of the face's empty states lies only 1.36 eV under the vacuum level, and so may reach well outside the face.", "The cut breaks 10.6 Mg–H (2.13 to 2.21 Å) and 8.0 Na–H (2.28 to 2.54 Å) bonds per nm², besides 2.7 Na–H (2.82 Å) contacts, for the two new faces together."]}, "run_times": {"this_property": ["The learned potential PET-OMat, first guess at the structure, which DFT may not use (44 atoms): 9 s on 4 vCPUs (Intel Xeon).", "The learned potential PET-OMat, screening and relaxations of candidate slabs, 5 runs: from 7 s (at most 128 atoms) to 7.4 min (at most 200 atoms, 8 faces) on 16 vCPUs, summing to 21 min.", "r²SCAN relaxation in a fixed cell, 8 runs (cell with vacuum): from 18 s (44 atoms, 6 k-points, 5 steps) to 2.1 min (220 atoms, 4 k-points, 6 steps) on 16 vCPUs (AMD EPYC), summing to 7.4 min.", "r²SCAN single point, 5 runs (44 atoms): from 17 s (30 k-points) to 36 s (12 k-points, cell with vacuum) on 4 vCPUs, summing to 2.0 min.", "r²SCAN single point, 10 runs (cell with vacuum): from 11 s (132 atoms, 2 k-points) to 2.4 min (220 atoms, 6 k-points) on 16 vCPUs, summing to 7.0 min.", "r²SCAN single point with band energies, 4 runs (cell with vacuum): from 48 s (88 atoms, 12 k-points, bands at 22 k-points) to 3.2 min (220 atoms, 6 k-points, bands at 14 k-points) on 16 vCPUs (AMD EPYC), summing to 7.4 min.", "r²SCAN single point with band energies, 2 runs (44 atoms, bands at 1 k-point): 17 s (16 k-points) and 20 s (30 k-points) on 4 vCPUs.", "HSE06 single point with band energies (44 atoms, 30 k-points, bands at 3 k-points): 67 s on 32 vCPUs (Intel Xeon).", "HSE06 single point, 4 runs (cell with vacuum): from 43 s (44 atoms, 6 k-points) to 2.5 min (132 atoms, 2 k-points) on 16 vCPUs, summing to 6.2 min.", "Together these used 14 vCPU-hours.", "These runs were for 4 cuts of its faces together."]}}